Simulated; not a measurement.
{"formula": "BaRu4Si4", "space_group": "P4_2/n", "property": "plasma frequency and Fermi velocity", "method": {"name": "r²SCAN", "program": "The DFT code and BoltzTraP2 26.3.1", "known_error": "In our tests on 28 metals, its plasma frequencies missed the measured ones by 13% in the median and were mostly too high, most of all in the magnets Fe and FeSn, at 1.7 and 2.6 times the measured."}, "notes": ["BoltzTraP2 interpolated the bands from 256 irreducible k-points. The sums over the Fermi surface are at 300 K, without spin–orbit coupling. The plasma frequency is Drude's, unscreened. All electrons are taken to have one mean free path λ, which isn't calculated. Correlations that make electrons heavier are left out."], "caution": "Some of these results are doubtful; see the notes after them.", "values": {"plasma_frequency_eV": 2.82, "rms_fermi_velocity_1e5_m_per_s": 3.33, "resistivity_times_mean_free_path_1e-16_ohm_m2": 21.2, "lowest_plasma_frequency_eV": 1.18, "highest_plasma_frequency_eV": 4.59, "resistivity_times_mean_free_path_along_best_axis_1e-16_ohm_m2": 7.99, "resistivity_times_mean_free_path_along_worst_axis_1e-16_ohm_m2": 125}, "structure": {"origin_choice": 2, "cell": {"a": 8.193, "c": 4.578}, "sites": [["Ba", "2a", 0.25, 0.25, 0.25], ["Ru", "8g", 0.1179, 0.6254, 0.1643], ["Si", "8g", 0.0535, 0.9002, 0.1695]], "relaxed_in": "r²SCAN", "starting_structure": "a calculated one from the Alexandria database"}, "ground_state": {"method": "r²SCAN", "program": "dft", "energy_above_hull_meV_per_atom": 96, "magnetic_order": "none"}, "notes_on_the_results": {"notes": ["The plasma frequency is 1.18 eV in the ab plane and 4.59 along c, with a root mean square of 2.82. On their own k-mesh, these sums have 0.47 states per eV and atom at the Fermi level.", "The resistivity times λ is 125 × 10⁻¹⁶ Ω m² in the ab plane and 7.99 along c, with a harmonic mean of 21.2.", "Its free electrons move almost only along one direction. Such a metal often opens a gap by a Peierls distortion, which needs a larger cell or less symmetry than the relaxation allows."]}, "run_times": {"this_property": ["r²SCAN single point with band energies, 5 runs (18 atoms, 160 k-points): from 16 s (bands at 40 k-points) to 44 s (bands at 320 k-points) on 16 vCPUs (Intel Xeon), summing to 2.4 min.", "BoltzTraP2, band interpolation and Boltzmann transport, 3 runs (18 atoms): from 2 s (5 bands, 40 irreducible k-points) to 3 s (6 bands, 256 irreducible k-points) on 4 vCPUs (AMD EPYC), summing to 8 s.", "Together these used 39 vCPU-minutes."]}}